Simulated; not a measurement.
{"formula": "Ta3SnC2", "space_group": "P6_3/mmc", "property": "relaxed structure and formation energy", "method": {"name": "r²SCAN", "program": "dft", "known_error": "On alloys and other crystals with few anions or none in our tests, it missed measured formation enthalpies by 0.05 eV per atom and volumes by 1.5% on average. Its competing phases and elements may have used any of our builds. Put on one zero, their energies agreed within 0.13 meV per atom in nine of ten, but about one magnetic run in fifty ended in another state."}, "notes": ["A learned potential took the relaxation's first steps, and DFT finished it. No distortion of lower symmetry was looked for, except any that an order of spins or orbitals brings, so the crystal may be unstable against one.", "The values with spin–orbit coupling rest on a further run, with no atom moved. All the others leave it out.", "The hull is built from a list of measured and predicted phases of these elements, in the same method. Most of those were relaxed by a learned potential and then loosely by DFT, which in a few left the potential's cell as it was.", "In our tests the cohesive energies of 22 transition metals missed by 0.4 eV per atom on average, and a compound carries its elements' errors in proportion.", "The states at the Fermi level are averaged over about 0.1 eV.", "A label such as Ta1 counts that element's sites, in the structure's order.", "Our list of phases has no other structure of this formula, so none was compared.", "r²SCAN puts grey tin, the reference for Sn, about 0.1 eV per atom too far below white tin, the metal (against the real difference in Mehl et al., arXiv:2010.07168). So a metal's formation energy can be about 0.1 eV too high for each Sn atom, as our fit to measured intermetallics also finds, with a wide scatter. That changes its energy above the hull only where elemental Sn is a competing phase."], "values": {"formation_energy_eV_per_atom": -0.472, "energy_above_hull_meV_per_atom": 120, "cohesive_energy_eV_per_atom": 7.53, "band_gap_eV": 0.0, "states_at_fermi_level_per_eV_per_atom": 0.36, "unenhanced_sommerfeld_coefficient_mJ_per_K2_per_mol_of_atoms": 0.85, "density_g_per_cm3": 13.54, "volume_Å3_per_atom": 14.02, "magnetic_order": "none", "formation_energy_with_spin_orbit_eV_per_atom": -0.468, "band_gap_with_spin_orbit_eV": 0.0, "states_at_fermi_level_with_spin_orbit_per_eV_per_atom": 0.39, "dimensions_of_bonding": 3, "is_polar": false, "nearest_neighbours_Å": {"Ta–C": 2.18, "Ta–Sn": 2.98}, "neighbours": {"Ta1": "6 C at 2.24 Å and 12 Ta (6 at 3.09 and 6 at 3.16 Å) [TaC₆ octahedron]", "Ta2": "3 C at 2.18 Å, 3 Sn at 2.98 Å and 9 Ta (3 at 3.09 and 6 at 3.16 Å)", "Sn": "6 Ta at 2.98 Å and 6 Sn at 3.16 Å [anticuboctahedron]", "C": "6 Ta (3 at 2.18 and 3 at 2.24 Å) [CTa₆ octahedron]"}, "lowest_mixture_of_other_formulas": [{"formula": "Ta4C3", "space_group": "R-3m", "share_of_atoms": 0.583, "formation_energy_eV_per_atom": -0.715, "structure_is_from": "our own calculations"}, {"formula": "Ta2C", "space_group": "P-3m1", "share_of_atoms": 0.25, "formation_energy_eV_per_atom": -0.698, "structure_is_from": "the Materials Project"}, {"formula": "Sn", "share_of_atoms": 0.167}], "energy_above_that_mixture_meV_per_atom": 120}, "structure": {"cell": {"a": 3.163, "c": 19.418}, "sites": [["Ta", "2a", 0, 0, 0], ["Ta", "4f", "1/3", "2/3", 0.1285], ["Sn", "2b", 0, 0, 0.25], ["C", "4f", "1/3", "2/3", 0.567]], "relaxed_in": "r²SCAN", "before_relaxation": {"source": "a calculated one from the Open Quantum Materials Database", "space_group": "P6_3/mmc", "cell": {"a": 3.177, "c": 19.52}, "sites": [["Ta", "2a", 0, 0, 0], ["Ta", "4f", "1/3", "2/3", 0.1284], ["Sn", "2b", 0, 0, 0.25], ["C", "4f", "1/3", "2/3", 0.5672]]}}, "notes_on_the_results": {"notes": ["Through its 6 C, Ta1 shares edges with 12 Ta, and corners with 6 Ta (Ta–C–Ta 178°). Through its 3 C, Ta2 shares edges with 3 Ta, and corners with 9 Ta (Ta–C–Ta 93 to 178°). That count leaves out Sn.", "The formation energy is relative to bcc Ta, grey Sn and graphite.", "No lower state came from starting with parallel spins."]}, "run_times": {"relaxation_and_ground_state": ["The learned potential PET-MAD, first guess at the structure, which DFT may not use (12 atoms): 13 s on 4 vCPUs (AMD EPYC).", "r²SCAN single point, 5 runs (12 atoms): from 8 s (242 k-points, light settings) to 15 s (242 k-points, spin-polarised, light settings) on 4 vCPUs (Intel Xeon), summing to 61 s.", "r²SCAN relaxation, 2 runs (12 atoms, 5 steps): 8 s (288 k-points) and 13 s (768 k-points) on 16 vCPUs.", "r²SCAN single point with band energies (12 atoms, 294 k-points, bands at 153 k-points): 11 s on 16 vCPUs (Intel Xeon).", "r²SCAN single point with density of states (12 atoms, 162 k-points, 1,296-point k-mesh for the density of states): 23 s on 4 vCPUs (Intel Xeon).", "r²SCAN+SOC single point with density of states (12 atoms, 162 k-points, 1,296-point k-mesh for the density of states): 22 s on 16 vCPUs (Intel Xeon).", "Together these used 21 vCPU-minutes."]}}